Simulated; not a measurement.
{"formula": "C10H10MnN4O10", "space_group": "P2_1/c", "property": "refractive index and optical absorption", "method": {"name": "r²SCAN+rVV10 by independent particles, moved to HSE06's gap, without excitons, local fields, phonons or spin–orbit coupling", "program": "dft", "known_error": "We have no test on magnets, and in our tests on 54 other crystals with direct gaps over 1.2 eV, it missed the refractive index measured below the gap by 3% on average."}, "notes": ["The onsets share the error of HSE06's gap. In our tests on eight chalcogenides of divalent manganese, HSE06 missed the measured gap by 0.3 eV on average, and was about 1 eV too narrow in the one oxide.", "Coordinates of k are in the reciprocal axes of the conventional cell.", "The remaining notes are on the crystal's structure and ground state.", "Without a U, the gap in r²SCAN+rVV10 of a compound with moments on an open d shell can be several times too narrow.", "r²SCAN+rVV10 can choose the wrong magnetic order, or give one to a crystal that really has none."], "caution": "Some of these results are doubtful; see the notes after them.", "values": {"refractive_index_at_long_wavelengths": 1.69, "electronic_permittivity": 2.86, "refractive_index_at_589_nm": 1.72, "refractive_index_at_589_nm_by_polarisation": {"at 20° from c": 1.48, "at 41° from a": 1.78, "along b": 1.87}, "birefringence_at_long_wavelengths": 0.355, "birefringence_at_589_nm": 0.386, "abbe_number": 34, "onset_of_direct_absorption_at_1_per_μm_eV": 4.9, "onset_above_band_gap_eV": 1.51, "onset_of_direct_absorption_at_10_per_μm_eV": 5.51, "direct_absorption_at_589_nm_per_μm": 0, "efficiency_of_an_ideal_solar_cell_0.5_μm_thick_by_direct_absorption_percent": 0.7}, "structure": {"cell": {"a": 4.879, "b": 22.874, "c": 6.34, "beta": 111.04}, "sites": [["Mn", "2a", 0, 0, 0], ["C", "4e", 0.1153, 0.1715, 0.2709], ["C", "4e", 0.163, 0.1127, 0.2446], ["C", "4e", 0.2794, 0.6322, 0.4768], ["C", "4e", 0.3006, 0.2194, 0.3971], ["C", "4e", 0.4284, 0.0764, 0.3417], ["O", "4e", 0.1519, 0.0432, 0.7524], ["O", "4e", 0.2145, 0.2302, 0.8772], ["O", "4e", 0.3452, 0.5986, 0.0125], ["O", "4e", 0.4126, 0.0247, 0.2689], ["O", "4e", 0.43, 0.7054, 0.9679], ["N", "4e", 0.0859, 0.5891, 0.4106], ["N", "4e", 0.165, 0.6821, 0.3704], ["H", "4e", -0.014, 0.0593, 0.627], ["H", "4e", 0.2603, 0.7226, 0.3969], ["H", "4e", 0.2795, 0.0191, 0.6985], ["H", "4e", 0.384, 0.6614, 0.977], ["H", "4e", 0.5009, 0.6284, 0.5969]], "relaxed_in": "r²SCAN+rVV10", "starting_structure": "a measured one from the Crystallography Open Database"}, "ground_state": {"method": "r²SCAN+rVV10", "program": "dft", "energy_above_hull_meV_per_atom": 120, "magnetic_order": "ferromagnetic", "kind_of_order_is_decided_in_this_method": false}, "notes_on_the_results": {"notes": ["Every transition is moved up by 1.71 eV, which makes the least direct gap 3.41 eV, as in HSE06. The band gap in HSE06 is 3.38 eV, and without a phonon or the flip of a spin nothing is absorbed between the two.", "The transition across r²SCAN+rVV10's least direct gap, at a point near k = (0.05, 0, 0.17), is forbidden or nearly so: its Kane energy 2|p|²/m is under 0.01 eV. The first transition at that point whose mean Kane energy is 1 eV or more lies 2.15 eV higher.", "Direct absorption that is under 1 per μm, but can still matter in a thick piece, begins at the least direct gap of 3.41 eV.", "Some polarisation reaches 1 per μm at 3.52 eV, but from 4.00 to 4.88 eV none does, and only at 5.17 eV do they all. The first polarisation lies at 15° from c and the last at 15° from a, 40° apart. In between, the strongest absorption falls back to 0.00 per μm, at 4.22 eV.", "Up to 10 eV, the mean ε₂, smoothed by 0.1 eV, has peaks of 3.8 at 5.7 eV, 3.1 at 7.1 eV, 1.3 at 8.4 eV and 2.4 at 9.8 eV.", "The shift exceeds the gap that it corrects, so the strength of the absorption near the edge is uncertain. Where that absorption is strong, the index is uncertain too, even at long wavelengths. In a magnet one shift for all transitions is crude, and those within an ion's own shell, which colour many such crystals, are missing.", "A weaker band lies below the main absorption, and the onset at 1 per μm may be either's.", "The remaining notes are on the crystal's structure and ground state.", "Its volume ends 7% smaller than in the measured structure from which it began. The calculation leaves out thermal and zero-point expansion.", "The magnetic order is undecided, since the lowest states are too close to rank with confidence."]}, "run_times": {"this_property": ["HSE06 single point with band energies (70 atoms, 20 k-points, bands at 7 k-points, spin-polarised): 91 s on 32 vCPUs (Intel Xeon).", "r²SCAN+rVV10 single point with independent-particle optics (70 atoms, 60 k-points, 30-point k-mesh for the optics, 324 bands, k·p interpolation between the k-points, spin-polarised): 4.6 min on 16 vCPUs (Intel Xeon).", "r²SCAN+rVV10 single point with independent-particle optics (70 atoms, 60 k-points, 1 k-point for the optics, 100 empty bands, spin-polarised): 4.5 min on 16 vCPUs (Intel Xeon).", "Together these used 3.2 vCPU-hours."]}}